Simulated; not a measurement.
{"formula": "Sc4OsCl4", "space_group": "C2/c", "property": "refractive index and optical absorption", "method": {"name": "r²SCAN by independent particles, moved to HSE06's gap, without excitons, local fields, phonons or spin–orbit coupling", "program": "dft", "known_error": "In our tests on 54 crystals with direct gaps over 1.2 eV, it missed the refractive index measured below the gap by 3% on average, while Abbe numbers were about a quarter too high, and absorption near the edge was often only half the measured."}, "notes": ["If p, d or f levels of Os form a band edge, spin–orbit coupling mixes them, which can brighten a weak or forbidden transition, though not one that parity forbids.", "The onsets share the error of HSE06's gap. In our tests on 13 compounds of Ru, Rh or Os without moments, to which it gave under 2.3 eV, HSE06's gap was always wider than the measured one, by 0.35 eV on average.", "Coordinates of k are in the reciprocal axes of the conventional cell.", "The remaining notes are on the crystal's structure and ground state.", "With spin–orbit coupling a gap in r²SCAN is usually too narrow, so it needn't be nearer the real one than the gap without."], "caution": "Some of these results are doubtful; see the notes after them.", "values": {"refractive_index_at_long_wavelengths": 2.88, "electronic_permittivity": 8.29, "refractive_index_at_589_nm": 3.86, "refractive_index_at_589_nm_by_polarisation": {"along b": 3.49, "at 11° from a": 3.67, "at 11° from c": 4.38}, "birefringence_at_long_wavelengths": 0.114, "birefringence_at_589_nm": 0.887, "abbe_number": null, "onset_of_direct_absorption_at_1_per_μm_eV": 1.59, "onset_above_band_gap_eV": 0.16, "onset_of_direct_absorption_at_10_per_μm_eV": 2.06, "direct_absorption_at_589_nm_per_μm": 16, "efficiency_of_an_ideal_solar_cell_0.5_μm_thick_by_direct_absorption_percent": 27.3}, "structure": {"cell": {"a": 11.408, "b": 11.266, "c": 6.147, "beta": 90.77}, "sites": [["Sc", "8f", 0.0774, 0.1822, 0.484], ["Sc", "8f", 0.1803, 0.0772, 0.0135], ["Os", "4e", 0, 0.9903, 0.25], ["Cl", "8f", 0.1205, 0.3025, 0.1011], ["Cl", "8f", 0.1944, 0.3867, 0.6022]], "relaxed_in": "r²SCAN", "starting_structure": "a calculated one from the Materials Project"}, "ground_state": {"method": "r²SCAN", "program": "dft", "energy_above_hull_meV_per_atom": 0, "magnetic_order": "none"}, "notes_on_the_results": {"notes": ["Every transition is moved up by 0.57 eV, which makes the least direct gap 1.46 eV, as in HSE06. The band gap in HSE06 is 1.43 eV, and without phonons nothing is absorbed between the two.", "The transition across r²SCAN's least direct gap, at the zone-boundary point k = (1, 0, 0), is weak: its Kane energy 2|p|²/m is 0.01 eV, as a mean over polarisations. That is summed over the 2 transitions within about 0.03 eV of the lowest. The first transition at that point whose mean Kane energy is 1 eV or more lies 1.71 eV higher.", "The polarisations' onsets lie close together: their spread, from where one reaches 1 per μm to where all do, is 0.07 eV.", "Up to 8 eV, the mean ε₂, smoothed, has peaks of 7.4 at 2.4 eV and 12 at 4.0 eV.", "Light of 589 nm lies above the direct gap, so the index there is the real part of a complex one, which we haven't tested and which can change fast with the wavelength. The mean index doesn't rise from 656 nm to 486, where it is 3.56 and 2.85, so it has no Abbe number.", "Sunlight (AM1.5G) offers 31.8 mA/cm² above the band gap of 1.43 eV, of which a film 500 nm thick on a mirror, with no reflection at its front, absorbs 26.4. With only the radiative loss of a perfect absorber with that gap, a film's efficiency would be 27.3%.", "Spin–orbit coupling, which is left out, narrows the least direct gap by 0.12 eV, and may move the onsets by as much.", "The remaining notes are on the crystal's structure and ground state.", "At its size, the gap in r²SCAN is typically 20 to 40% too narrow, by our tests, and can be under half the real one."]}, "run_times": {"this_property": ["HSE06 single point with band energies (18 atoms, 48 k-points, bands at 4 k-points): 39 s on 32 vCPUs (AMD EPYC).", "r²SCAN single point with independent-particle optics, 2 runs (18 atoms, 90 k-points): 15 s (1 k-point for the optics, 76 empty bands) and 9.6 min (125 empty bands) on 16 vCPUs (AMD EPYC).", "Together these used 3.0 vCPU-hours."]}}